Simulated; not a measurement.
{"formula": "HfTi2Ni3PdAs4", "space_group": "Pm", "property": "electric field gradients and quadrupole couplings", "method": {"name": "r²SCAN", "program": "our DFT code", "known_error": "In our tests on 74 crystals, 83 quadrupole couplings of various elements lay typically 10% from the measured ones, and within 25% four times in five, though small ones can be far off."}, "notes": ["The gradients are for atoms at rest. Vzz is the tensor's principal value of largest size. A coupling is the size of eQVzz/h, for the isotope's tabulated quadrupole moment Q (Stone, IAEA, INDC(NDS)-0833, 2021). A site's number counts its element's sites in the structure's order.", "Spin–orbit coupling is left out, which can move the gradients at and beside Hf. In our tests it moved some heavy elements' by next to nothing, and Bi's in Bi₂Se₃ by over half."], "caution": "Some of these results are doubtful; see the notes after them.", "structure": {"cell": {"a": 6.271, "b": 3.762, "c": 7.183, "beta": 90.73}, "sites": [["Hf", "1a", 0, 0, 0], ["Ti", "1b", 0.0693, 0.5, 0.6213], ["Ti", "1b", 0.5606, 0.5, 0.4879], ["Ni", "1a", 0.9033, 0, 0.3679], ["Ni", "1b", 0.1521, 0.5, 0.2574], ["Ni", "1b", 0.6842, 0.5, 0.868], ["Pd", "1a", 0.3885, 0, 0.7491], ["As", "1a", 0.2862, 0, 0.4086], ["As", "1a", 0.7841, 0, 0.6745], ["As", "1b", 0.3013, 0.5, 0.9549], ["As", "1b", 0.7622, 0.5, 0.1915]], "relaxed_in": "r²SCAN", "starting_structure": "a calculated one from the Open Quantum Materials Database"}, "values": {"sites": {"Hf": {"Vzz_1e21_V_per_m2": 11.9, "asymmetry": 0.97, "isotope": "177Hf", "quadrupole_coupling_size_MHz": 969, "highest_NQR_line_MHz": 187}, "Ti1": {"Vzz_1e21_V_per_m2": -2.07, "asymmetry": 0.02, "isotope": "49Ti", "quadrupole_coupling_size_MHz": 12.4, "highest_NQR_line_MHz": 2.65}, "Ti2": {"Vzz_1e21_V_per_m2": -2.49, "asymmetry": 0.37, "isotope": "49Ti", "quadrupole_coupling_size_MHz": 14.9, "highest_NQR_line_MHz": 3.15}, "Ni1": {"Vzz_1e21_V_per_m2": 3.07, "asymmetry": 0.04, "isotope": "61Ni", "quadrupole_coupling_size_MHz": 12.0, "highest_NQR_line_MHz": 6.01}, "Ni2": {"Vzz_1e21_V_per_m2": 1.3, "asymmetry": 0.86, "isotope": "61Ni", "quadrupole_coupling_size_MHz": 5.08, "highest_NQR_line_MHz": 2.83}, "Ni3": {"Vzz_1e21_V_per_m2": 0.86, "asymmetry": 0.84, "isotope": "61Ni", "quadrupole_coupling_size_MHz": 3.37, "highest_NQR_line_MHz": 1.87}, "Pd": {"Vzz_1e21_V_per_m2": null}, "As1": {"Vzz_1e21_V_per_m2": 10.4, "asymmetry": 0.24, "Vzz_axis": "towards a neighbouring Pd", "isotope": "75As", "quadrupole_coupling_size_MHz": 78.4, "highest_NQR_line_MHz": 39.5}, "As2": {"Vzz_1e21_V_per_m2": 3.94, "asymmetry": 0.92, "Vzz_axis": "at 31° to its shortest bond (to Ni)", "isotope": "75As", "quadrupole_coupling_size_MHz": 29.6, "highest_NQR_line_MHz": 16.8}, "As3": {"Vzz_1e21_V_per_m2": 3.8, "asymmetry": 0.83, "Vzz_axis": "at 50° to its shortest bond (to Ni)", "isotope": "75As", "quadrupole_coupling_size_MHz": 28.6, "highest_NQR_line_MHz": 15.8}, "As4": {"Vzz_1e21_V_per_m2": -12.3, "asymmetry": 0.93, "Vzz_axis": "towards a neighbouring Ti", "isotope": "75As", "quadrupole_coupling_size_MHz": 92.7, "highest_NQR_line_MHz": 52.6}}}, "ground_state": {"method": "r²SCAN", "program": "our DFT code", "energy_above_hull_meV_per_atom": 20, "magnetic_order": "none"}, "notes_on_the_results": {"notes": ["In 10²¹ V/m², Vzz comes out as +2.55 (asymmetry 0.17) at Pd. That isn't given as a value, since it's what is left of large parts that cancel, on which our codes have disagreed.", "By Löwdin's projections, As1's p orbital along the axis of Vzz holds 1.23 electrons, and the two across it 1.34 each on average; As2's p orbital along the axis of Vzz holds 1.32 electrons, and the two across it 1.34 each on average; As4's p orbital along the axis of Vzz holds 1.36 electrons, and the two across it 1.25 each on average. These counts move charge from anions to cations, so they compare only between sites with like neighbours, and to about 0.03 electron. In our tests an imbalance of under 0.2 electron followed the gradient poorly.", "The gradient at Ni1, Ni2 and Ni3 is less sure than the known error says. In our repeats of gradients over 0.3 × 10²¹ V/m² that passed our other checks, our DFT code's and VASP's sizes differed by over a quarter at 17 of 48 sites of Ni and 12 of 44 of Ir, against 4% of all others.", "At Hf, Ti1, Ti2, Ni1, Ni2 and Ni3, a coarser mesh of k-points may change the gradient by up to a quarter, or by 0.04 × 10²¹ V/m² where it is small.", "Where the asymmetry is near 1, Vzz's sign and axis say little."]}, "run_times": {"this_property": ["Our DFT code, r²SCAN single point with electric field gradients, 2 runs (11 atoms): 33 s (512 k-points) and 51 s (1,080 k-points) on 16 vCPUs (AMD EPYC).", "Our DFT code, r²SCAN single point (11 atoms, 512 k-points): 46 s on 16 vCPUs (AMD EPYC).", "Together these used 35 vCPU-minutes."]}}